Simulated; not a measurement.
{"formula": "RbLiNpBr6", "space_group": "P-31c", "property": "orbital make-up of the electronic states", "method": {"name": "r²SCAN+U (U = 1 eV on Np), with Löwdin's projections of the states", "program": "dft", "known_error": "We haven't tested it with a U on an f shell, and without a U another choice of orbitals often changes a share by 10 to 60% of itself, and typically moves a centre by 0.1 eV, or by 0.3 for an early metal's d and 0.7 for a metal's p."}, "notes": ["The DFT code projects the states on free atoms' orbitals, made orthogonal by Löwdin's method, and our own script averages over energy, so counts and shares are approximate.", "A shell's centre is the mean energy of the middle 80% of its filled states, over all its element's atoms, and its marks are the means around their 10% and 90% points. Its count includes its share of the bonds, so a formally empty shell has one too.", "Energies are from the valence-band top, and states are counted down to −12 eV, or −17 for Rb 4p, Np 6d and Br 4p. A shell may have gaps between its marks, so its centre is a mean and needn't be a level. Weight in a distant band can pull a mark far out, and the centre too.", "The U lowers the filled states of the shell that it acts on and raises the empty ones, so these figures depend on its size.", "In reality the 5f states of Np are much changed by spin–orbit coupling and by correlation, which are left out, so their figures are only a rough guide.", "The shares of the highest filled and the lowest empty state are means over any states that are degenerate with them. Those within 0.3 eV can differ, since a flatter band nearby can outweigh that state.", "The rest of the states lies in shells that aren't named, such as most elements' outer s, or in no orbital, as between the atoms. Most metals' empty p shells aren't projected on, so their neighbours' counts and shares take in part of that weight.", "The d shell of Np is wide enough to take in part of the neighbours' states, so its weight in the filled states can be too high.", "These states are calculated without spin–orbit coupling, which would split Br 4p and Rb 4p.", "The remaining notes are on the crystal's structure and ground state.", "The ground state's moments on neptunium are the spins alone, without the orbital moments that spin–orbit coupling brings. The real moments on neptunium, and their order, may be quite different, or they may vanish.", "With spin–orbit coupling a gap in r²SCAN+U is usually too narrow, so it needn't be nearer the real one than the gap without.", "r²SCAN+U can choose the wrong magnetic order, or give one to a crystal that really has none."], "caution": "The crystal's structure or ground state is in some doubt; see the notes after the results.", "structure": {"cell": {"a": 7.128, "c": 15.408}, "sites": [["Rb", "2b", 0, 0, 0], ["Li", "2c", "1/3", "2/3", 0.25], ["Np", "2d", "2/3", "1/3", 0.25], ["Br", "12i", -0.0007, 0.3638, 0.647]], "relaxed_in": "r²SCAN+U (U = 1 eV on Np)", "starting_structure": "a calculated one from the Alexandria database"}, "values": {"filled_shells": {"Rb 4p": {"electrons_per_atom": 6.0, "centre_eV": -9.11, "lower_mark_eV": -9.1, "upper_mark_eV": -9.1}, "Np 6d": {"electrons_per_atom": 2.2, "centre_eV": null, "lower_mark_eV": null, "upper_mark_eV": -1.1}, "Np 5f": {"electrons_per_atom": 3.8, "centre_eV": -0.85, "lower_mark_eV": -1.4, "upper_mark_eV": -0.1}, "Br 4p": {"electrons_per_atom": 5.4, "centre_eV": -1.11, "lower_mark_eV": -2.2, "upper_mark_eV": -0.2}}, "shares_within_0.3_eV_of_the_valence_band_top_percent": {"Br 4p": 82, "Np 5f": 17, "the rest": 1}, "shares_within_0.3_eV_of_the_conduction_band_bottom_percent": {"Np 5f": 83, "Br 4p": 15, "the rest": 1}, "shares_of_the_highest_filled_state_percent": {"Br 4p": 69, "Np 5f": 30, "the rest": 1}, "shares_of_the_lowest_empty_state_percent": {"Np 5f": 87, "Br 4p": 11, "the rest": 2}, "other_spins_edge_below_the_valence_band_top_eV": 0.19, "other_spins_edge_above_the_conduction_band_bottom_eV": 0.8, "top_and_bottom_have_opposite_spins": false}, "ground_state": {"method": "r²SCAN+U", "program": "dft", "energy_above_hull_meV_per_atom": 16, "magnetic_order": "ferromagnetic", "kind_of_order_is_decided_in_this_method": false}, "notes_on_the_results": {"notes": ["Part of Np 6d lies far down, among the s bands, which pull its lower mark down to −13.4 eV, and can pull its centre too, which comes out at −3.44 eV, so neither is given as a value.", "The highest energy at which Rb 4p holds most of the states is −9.05 eV, and the next band begins 6.50 eV above that.", "The remaining notes are on the crystal's structure and ground state.", "The magnetic order is undecided, since the lowest states are too close to rank with confidence. The spins lie 7.1 Å or more apart and hardly couple, so they would be paramagnetic at all but the lowest temperatures.", "The electrons with a U may settle in several states, and this is the lowest that a search found in this cell."]}, "run_times": {"this_property": ["r²SCAN+U single point with density of states (18 atoms, 48 k-points, 324-point k-mesh for the density of states, spin-polarised): 77 s on 16 vCPUs (Intel Xeon)."]}}